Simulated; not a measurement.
{"formula": "CsCeMo2O8", "space_group": "P-3m1", "property": "Bader charges", "method": {"name": "r²SCAN+U (U = 1 eV on Ce and 2.7 eV on Mo), with Bader's analysis of the density", "program": "our DFT code", "known_error": "In our tests on over 100 crystals, our DFT code's and VASP's mean charges of an element differed by 0.01 e in the median, and by about 0.3 e at most, in perchlorates, where our DFT code's match a calculation with all the electrons."}, "notes": ["Sites are numbered by element in the order of the structure's list, and are given only where an element's atoms differ by 0.05 e or more.", "A Bader charge is not an oxidation state: in a salt it's usually smaller, and in an alloy it also counts how the atoms share the space.", "Our own script averages the atoms' charges, and gives any maximum of the density on a bond between two like atoms of a non-metal or metalloid to those atoms.", "The remaining notes are on the crystal's structure and ground state.", "In our tests on UO₂, CeO₂ and CeF₃, the gap in r²SCAN+U was about 1 to 3 eV too narrow (against the measured gaps in Chen and Kaltsoyannis, J. Phys. Chem. C 126, 11426, 2022; Lukens et al., Chemical Science, 2023; and Itoh et al., Journal of Luminescence, 2009).", "r²SCAN+U can choose the wrong magnetic order, or give one to a crystal that really has none."], "caution": "The crystal's structure or ground state is in some doubt; see the notes after the results.", "values": {"mean_charges_e": {"Cs": 0.91, "Ce": 2.28, "Mo": 2.76, "O": -1.09}, "charges_of_unlike_sites_e": {"O1": -0.97, "O2": -1.13}, "mean_basin_volumes_Å3": {"Cs": 37.1, "Ce": 19.0, "Mo": 11.6, "O": 20.4}}, "structure": {"cell": {"a": 6.131, "c": 8.32}, "sites": [["Cs", "1a", 0, 0, 0], ["Ce", "1b", 0, 0, 0.5], ["Mo", "2d", "1/3", "2/3", 0.2522], ["O", "2d", "1/3", "2/3", 0.0452], ["O", "6i", 0.1746, 0.8254, 0.3219]], "relaxed_in": "r²SCAN+U (U = 1 eV on Ce and 2.7 eV on Mo)", "starting_structure": "a calculated one from the Open Quantum Materials Database"}, "ground_state": {"method": "r²SCAN+U", "program": "our DFT code", "energy_above_hull_meV_per_atom": 32, "magnetic_order": "ferromagnetic", "kind_of_order_is_decided_in_this_method": false}, "notes_on_the_results": {"notes": ["The basins leave out 10% of the cell, where the density is under 0.001 electrons per bohr³.", "The remaining notes are on the crystal's structure and ground state.", "The crystal lies 32 meV per atom above another structure of this formula, one built by analogy with a form of CsNdMo₂O₈, in space group P2/c.", "The magnetic order is undecided, since the lowest states are too close to rank with confidence."]}, "run_times": {"this_property": ["Our DFT code, r²SCAN+U single point with Bader charges (12 atoms, 144 k-points, spin-polarised): 65 s on 4 vCPUs (Intel Xeon)."]}}